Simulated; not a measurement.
{"formula": "Zn3TeO6", "space_group": "R3", "property": "dielectric response", "method": {"name": "r²SCAN perturbation theory, at 0 K", "program": "dft", "known_error": "In our tests against measurements, in r²SCAN, electronic permittivities of main-group and closed-shell compounds were typically 4% too high (65 crystals), and static ones under 20 were 4% off (85, mostly measured at room temperature)."}, "notes": ["The indices and the reflectance, at normal incidence, hold well below the gap and above the vibrations, and the polarisability is by Clausius and Mossotti's relation. A single permittivity is a mean over directions, and the single index and the reflectance follow from the mean electronic permittivity. The principal indices are listed lowest first, and the birefringence is their spread.", "Tensors have x along a and y in the plane of a and b, and a Born tensor is that of the atom at its site's listed position, with a row for each direction of the field. An element's sites are numbered in the structure's order.", "The listed frequencies are harmonic, at Γ and transverse, with each degenerate set given once. Stability away from Γ wasn't calculated.", "The static permittivity is for a cell that keeps its shape, so it leaves out any part from a piezoelectric strain.", "The values leave out spin–orbit coupling.", "The remaining notes are on the crystal's structure and ground state.", "The gap of an oxide of Zn, Cd, In or tetravalent Sn in r²SCAN is often half the real one."], "caution": "The crystal's structure or ground state is in some doubt; see the notes after the results.", "structure": {"cell": {"a": 5.19, "c": 13.794}, "sites": [["Zn", "3a", 0, 0, 0], ["Zn", "3a", 0, 0, 0.2201], ["Zn", "3a", 0, 0, 0.4919], ["Te", "3a", 0, 0, 0.7068], ["O", "9b", 0.0321, 0.6994, 0.7786], ["O", "9b", 0.0452, 0.3708, 0.2844]], "relaxed_in": "r²SCAN", "starting_structure": "a calculated one from the Open Quantum Materials Database"}, "values": {"static_permittivity": 15.7, "electronic_permittivity": 4.24, "ionic_permittivity": 11.4, "refractive_index": 2.06, "principal_refractive_indices": [2.037, 2.07, 2.07], "birefringence": 0.033, "reflectance_below_the_gap": 0.12, "electronic_polarisability_Å3_per_formula_unit": 13.3, "static_permittivity_tensor": [[12.3, 0, 0], [0, 12.3, 0], [0, 0, 22.5]], "electronic_permittivity_tensor": [[4.28, 0, 0], [0, 4.28, 0], [0, 0, 4.15]], "born_charges_e": [{"site": "Zn1", "mean": 2.27, "tensor": [[2.49, -0.06, 0], [0.06, 2.49, 0], [0, 0, 1.82]]}, {"site": "Zn2", "mean": 2.59, "tensor": [[2.56, 0.21, 0], [-0.21, 2.56, 0], [0, 0, 2.65]]}, {"site": "Zn3", "mean": 2.41, "tensor": [[2.34, -0.14, 0], [0.14, 2.34, 0], [0, 0, 2.55]]}, {"site": "Te", "mean": 5.0, "tensor": [[5.06, -0.08, 0], [0.08, 5.06, 0], [0, 0, 4.87]]}, {"site": "O1", "mean": -2.05, "tensor": [[-2.04, 0.23, -0.18], [0.22, -2.19, 0.48], [-0.2, 0.62, -1.94]]}, {"site": "O2", "mean": -2.03, "tensor": [[-1.92, -0.22, 0.06], [-0.26, -2.15, -0.43], [0.14, -0.4, -2.03]]}], "infrared_active_frequencies_cm-1": [101, 146, 157, 165, 178, 221, 258, 304, 353, 405, 417, 419, 495, 521, 573, 632, 653, 697], "permittivity_that_each_adds": [1.22, 0.74, 0.72, 3.23, 0.21, 1.69, 0.12, 0.12, 0.5, 0.02, 0.03, 1.55, 0.64, 0.16, 0.02, 0.2, 0.22, 0.0], "other_optical_frequencies_cm-1": [], "highest_polar_longitudinal_frequency_cm-1": 714}, "ground_state": {"method": "r²SCAN", "program": "dft", "energy_above_hull_meV_per_atom": 30, "magnetic_order": "none"}, "notes_on_the_results": {"notes": ["Of the 11.4 that the ions add to the mean permittivity, 3.23 comes from the vibration at 165 cm⁻¹ (kinetic energy 73% Zn and 26% O), 1.69 from that at 221 cm⁻¹ (53% Zn, 33% O and 14% Te) and 1.55 from that at 419 cm⁻¹ (81% O and 14% Te). The lowest vibration that adds 0.1 or more is at 101 cm⁻¹ (80% Zn and 14% Te), and adds 1.22. The polar vibrations' mean frequency, weighted by what each adds and taken over inverse squares, is 177 cm⁻¹.", "The lowest optical vibration's kinetic energy is 80% Zn and 14% Te, and the highest one's 100% O.", "The remaining notes are on the crystal's structure and ground state.", "The crystal lies 30 meV per atom above another structure of this formula, one built by analogy with a form of Zn₂CoTeO₆, in space group C2/c.", "Another structure of this formula, a measured one (COD 2211529) in space group C2/c, lies 23 meV per atom below the crystal."]}, "run_times": {"this_property": ["r²SCAN DFPT Γ-point phonons, permittivity and Born charges with their ground state (10 atoms, 162 k-points, further k-points of its own for the field's response): 48 s on 16 vCPUs (Intel Xeon)."]}}